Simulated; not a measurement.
{"formula": "K3USn2Te6", "space_group": "C2/m", "property": "altermagnetism and spin splitting", "method": {"name": "r²SCAN+rVV10", "program": "dft", "known_error": "Its classing of a given order agreed with a second analysis for all 137 antiferromagnets in our tests, so it is as sure as the calculated order and structure."}, "notes": ["These values belong to the calculated collinear order, which may well not be the real one, and another order would have others.", "The values leave out spin–orbit coupling.", "The remaining notes are on the crystal's structure and ground state.", "A partly filled 5f shell has several states in r²SCAN, and a calculation can end in one that is up to 0.1 eV per atom above the lowest, with another gap and another ranking of the magnetic orders.", "The moments on uranium are the spins alone, without the orbital moment, which opposes the spin and is usually as large or larger. The real moments on uranium, and their order, may be quite different, or they may vanish.", "r²SCAN+rVV10 can choose the wrong magnetic order, or give one to a crystal that really has none."], "caution": "The crystal's structure or ground state is in some doubt; see the notes after the results.", "structure": {"cell": {"a": 7.924, "b": 13.717, "c": 8.363, "beta": 108.39}, "sites": [["K", "2a", 0, 0, 0], ["K", "4g", 0, 0.3266, 0], ["U", "2d", 0, 0.5, 0.5], ["Sn", "4h", 0, 0.1653, 0.5], ["Te", "4i", 0.2523, 0, 0.7101], ["Te", "8j", 0.2282, 0.3405, 0.7077]], "relaxed_in": "r²SCAN+rVV10", "starting_structure": "a calculated one from the Alexandria database"}, "values": {"is_altermagnet": false, "largest_spin_moment_within_a_sphere_μB": 1.8}, "ground_state": {"method": "r²SCAN+rVV10", "program": "dft", "energy_above_hull_meV_per_atom": 9, "magnetic_order": "antiferromagnetic"}, "notes_on_the_results": {"notes": ["In the calculated order, spins are opposed in 2/3 of the U–U pairs at 7.92 Å and in all at 8.36 Å. The real crystal's pattern can be another.", "It isn't an altermagnet, since a translation takes one spin's atoms to the other's, which makes the two spins' bands the same at every k-point. None of the orders that were searched is one.", "The remaining notes are on the crystal's structure and ground state.", "The ground state's band edges weren't searched for again with spin–orbit coupling, so its gap with that may be too wide.", "In r²SCAN+rVV10, a gap as narrow as this crystal's is often half the real one, or less."]}}